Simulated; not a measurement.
{"formula": "Sc3RhC4", "space_group": "C2/m", "property": "Seebeck coefficient against doping and temperature", "of": {"carriers": "electrons"}, "method": {"name": "Boltzmann equation at a constant relaxation time, on HSE06's bands with spin–orbit coupling, as our own script fitted them to its levels and r²SCAN's", "program": "The DFT code and BoltzTraP2 26.3.1", "known_error": "In our tests on five undoped semimetals at 300 K, it had the wrong sign in two, and missed the measured coefficients by 8 to 79 μV/K, while it gave another, Fe₂VAl, a false gap of about 1 eV. In later tests with the DFT code on ScAs and WSi₂, whose bands overlap by over 1 eV, it had the right signs, and missed their small coefficients by up to 7 μV/K. Our only test on a doped crystal whose bands overlap by over 0.1 eV in r²SCAN was Cu₃SbSe₄, which is really a semiconductor, and there it missed measured coefficients by up to 370 μV/K."}, "notes": ["BoltzTraP2 interpolated the bands from 599 k-points that symmetry leaves distinct, and misses further points near the edges by about 22 meV.", "Each mass is that of one parabolic band with as many electrons and the same conductivity or Seebeck coefficient. Those are of the electrons alone, and count the undoped crystal's own among them.", "The values without an axis are for grains of all orientations side by side. In so low a symmetry the axes are the conductivity's principal ones, which are found anew at each doping and temperature.", "While one sign of carrier conducts, the coefficient depends on how the relaxation time changes with energy, and not on its length. The second set of values has scattering in proportion to the density of states, which in doped crystals missed measurements by more, nearly always falling short, and sometimes had the wrong sign. Among undoped semimetals it had the measured sign in CoSi, NbP, NbAs, TaAs and ScAs, but on r²SCAN's bands not in Fe₂VAl.", "Doping only moves the Fermi level in the static crystal's bands, which is crude at 10²¹ per cm³. Phonon drag and polarons are left out, and whether the crystal can be so doped or so heated isn't calculated."], "caution": "Some of these results are doubtful; see the notes after them.", "structure": {"cell": {"a": 5.606, "b": 12.25, "c": 5.605, "beta": 105.58}, "sites": [["Sc", "4g", 0, 0.1886, 0], ["Sc", "4h", 0, 0.3103, 0.5], ["Sc", "4i", 0.2399, 0, 0.7605], ["Rh", "4i", 0.2705, 0, 0.2708], ["C", "8j", 0.0785, 0.1286, 0.418], ["C", "8j", 0.0817, 0.3708, 0.9216]], "relaxed_in": "r²SCAN", "starting_structure": "a measured one from the Crystallography Open Database"}, "values": {"seebeck_coefficient_microvolt_per_K": null}, "ground_state": {"method": "r²SCAN", "program": "dft", "energy_above_hull_meV_per_atom": 0, "magnetic_order": "none"}, "notes_on_the_results": {"notes": ["The fit to HSE06's levels misses by more than our check allows. The interpolation misses further points near the edges by about 22 meV, which is more than our check allows. So the figures are only a guide, and aren't counted as this crystal's values.", "The bands are r²SCAN's, corrected by a fit to HSE06's own levels at 64 k-points. Near the edges the fit misses a point that is left out of it by about 76 meV, on average.", "The bands have an overlap of 0.61 eV, against an overlap of 0.40 eV in r²SCAN with spin–orbit coupling. A narrow gap or an overlap can change much with the method, and these results with it. HSE06 was made self-consistent on a thin k-mesh, which can widen a narrow gap by about 0.05 eV.", "Within 0.3 eV of their bottom, the conduction bands have minima at the zone-boundary point k = (0, 1, 0) (one valley) and at a point near k = (0, 1, 0.46) (2 valleys, 0.10 eV higher). Here k is in the reciprocal axes of the conventional cell. Near the valence band's top the fit misses one of HSE06's own levels by 30 meV. Near the conduction band's bottom the fit misses one of HSE06's own levels by 36 meV, so a valley there may be only the fit's, and the electrons' masses and coefficients may be well off. Valleys with a barrier of under 15 meV between them count as one.", "If the real crystal has a gap, even HSE06 may leave it too narrow or closed, since the structure was relaxed without one, which can move the bonds that set it.", "The undoped crystal's own electrons and holes change the coefficient by 10 μV/K or more up to 10²¹ per cm³ at 300 K, up to 10²¹ at 600 K and up to 10²¹ at 900 K, and the second set's often at heavier doping and lower temperature too. Those values, of which some even have their sign reversed, hang on the overlap, and on giving electrons and holes the same relaxation time.", "The undoped values hang on the overlap, and the coefficient above all on the assumption that electrons and holes have the same relaxation time. At 300, 600 and 900 K the two sets disagree even in its sign, so the bands alone don't settle it.", "The highest power factor is sought among the dopings of 10¹⁷ to 10²¹ per cm³ that give the coefficient the carriers' own sign, and leave the Fermi level within 0.5 eV of the overlap. At 300, 600 and 900 K it is still rising at one of those limits. At 300, 600 and 900 K its coefficient is under 100 μV/K in size, so the carriers' own conduction of heat would leave a poor thermoelectric."]}, "run_times": {"this_property": ["r²SCAN+SOC single point with band energies, 10 runs (16 atoms, 288 k-points): from 29 s (bands at 10 k-points) to 57 s (bands at 77 k-points) on 16 vCPUs (AMD EPYC), summing to 7.6 min.", "Gaussian-process model of a hybrid's correction to the bands, 5 runs: 2 s each on 4 vCPUs (AMD EPYC), summing to 10 s.", "HSE06+SOC single point with band energies, 4 runs (16 atoms, 3×3×3 k-mesh, light settings): from 94 s (bands at 12 k-points) to 1.9 min (bands at 18 k-points) on 16 vCPUs (AMD EPYC), summing to 6.8 min.", "BoltzTraP2, band interpolation and Boltzmann transport (16 atoms, 10 bands, 599 irreducible k-points): 8 s on 4 vCPUs (AMD EPYC).", "BoltzTraP2, band interpolation and search for valleys (16 atoms, 10 bands, 599 irreducible k-points): 5 s on 4 vCPUs (AMD EPYC).", "Together these used 3.9 vCPU-hours."]}}